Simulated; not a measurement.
{"formula": "PrOBr", "space_group": "P4/nmm", "property": "point defect", "of": {"defect": "O on Br's site"}, "method": {"name": "r²SCAN+rVV10 supercell at one k-point, searched from several starting structures in PBEsol, relaxed in VASP, given its energies by single points in our DFT code, corrected for its size, and set against HSE06's band edges", "program": "VASP 6.6.1 for the supercells' structures, with our DFT code for their energies, our DFT code for the band edges and the permittivity, and pydefect 0.10.1 for the correction", "known_error": "This sort of defect wasn't checked systematically, but donors' levels deeper than 0.1 eV were 0.4 eV from measured ones on average, and anion vacancies' 0.6 eV; formation energies were 0.5 eV off for Schottky and Frenkel pairs, nearly all in halides, and a like calculation of neutral oxygen vacancies was 0.8 eV off. All those tests but the oxygen vacancies' had VASP's energies for the supercells, and not our DFT code's. The cells weren't relaxed again in our DFT code, which would usually change the energies only slightly. A capture's relaxation and emission peak are more sensitive to that."}, "notes": ["Charges from +1 to −1 were calculated, in a supercell of 48 atoms whose images lie 11.0 Å apart. There, at one mean-value k-point, away from Γ, VASP relaxed ten defect structures with PBEsol, and then, with r²SCAN+rVV10, the best at each charge that the defect held. A relaxation stops, often at its first step in the second functional, once it is predicted to gain under 4 meV more in the first or 8 meV in the second, and that gain is counted. One that runs out of steps may have up to 50 meV left. The size correction (after Kumagai and Oba) uses a static permittivity of 10.6 to 13.8 by axis.", "The competing phases have Pr only as trivalent, so a real phase with another valence could raise the defect's least cost.", "A real Pr ion may take a hole itself, and turn tetravalent, so a state or level that has holes on other atoms may not be real.", "The remaining notes are on the crystal's structure and ground state.", "Pr is calculated as trivalent, with its 4f electrons held in the core, so their moment and levels are left out. Its PAW file is pslibrary's, regenerated with an added f projector that was set by agreement with VASP.", "Pr's filled 4f level can really lie above the anions' bands, and narrow the gap greatly.", "The gap in r²SCAN+rVV10 is usually too narrow, unless a real 4f level lies inside it."], "caution": "Some of these results are doubtful; see the notes after them.", "structure": {"origin_choice": 2, "cell": {"a": 4.107, "c": 7.364}, "sites": [["Pr", "2c", 0.25, 0.25, 0.1613], ["O", "2a", 0.75, 0.25, 0], ["Br", "2c", 0.25, 0.25, 0.636]], "relaxed_in": "r²SCAN+rVV10", "starting_structure": "a measured one from the Crystallography Open Database"}, "values": {"host_band_gap_eV": 5.53, "stable_charges": null, "transition_levels": [{"charges": "+1/0", "above_valence_band_eV": null, "below_conduction_band_eV": null}, {"charges": "0/-1", "above_valence_band_eV": null, "below_conduction_band_eV": null}], "formation_energy_with_fermi_level_at_valence_band_top_eV": {"+1": null, "0": 1.87, "-1": 3.96}, "formation_energy_with_fermi_level_in_mid_gap_eV": 1.2, "growth_for_these_energies": {"favours_the_defect": "most", "chemical_potentials_from_elements_at_0_K_eV": {"O": -1.1, "Br": -1.09}, "in_equilibrium_with": ["O₂ gas at 1000 K and 1 bar", "solid Pr₂O₃ from the Materials Project"]}, "opposite_growth": {"chemical_potentials_from_elements_at_0_K_eV": {"O": -6.46, "Br": -2.86}, "in_equilibrium_with": ["solid Pr₂Br₅ from the Materials Project", "solid Pr₄O₃Br₄ from OQMD"], "adds_to_formation_energy_eV": 3.59}, "unpaired_electrons": {"+1": null, "0": 1, "-1": 0}, "capture_of_a_carrier": {"charge_before": 0, "captures": "electron", "zero_phonon_line_eV": 3.44, "relaxation_energy_eV": 1.23, "mean_phonon_energy_meV": 37, "huang_rhys_factor": null, "classical_barrier_to_nonradiative_capture_eV": null, "emission_peak_if_radiative_eV": 2.21, "emission_width_at_300_K_eV": 0.64}}, "ground_state": {"method": "r²SCAN+rVV10", "program": "our DFT code", "energy_above_hull_meV_per_atom": 0, "magnetic_order_without_4f_moments": "none"}, "notes_on_the_results": {"notes": ["Aligned by the mean electrostatic potential, HSE06's valence-band top lies 0.55 eV below r²SCAN+rVV10's, and its conduction-band bottom 0.22 eV above r²SCAN+rVV10's, whose gap is 4.76 eV with the supercell's settings. The 4f electrons of Pr are held in the core, so any band edge, level or trapping that they would bring is left out. Unless it is said below, a deep level stays put while those edges move, so its depth changes by that edge's shift.", "The formation energies and levels are from single points in our DFT code with r²SCAN+rVV10, at the same k-point, on the structures that VASP relaxed: the perfect cell's and the defect's at charges of +1, 0 and −1. The elements' energies are our DFT code's too, as the chemical potentials are. The structures, the spins, the orbitals that decide which states count and the relaxation that follows a capture are VASP's. So are r²SCAN's own gap and band edges above. Our DFT code holds the 4f electrons of Pr in the core too, with an f projector that was set by agreement with VASP.", "At a charge of −1, it has 5 Pr at 2.36 to 3.32 Å and 4 O at 2.58 to 3.11 Å, where Br had 6 Pr at 3.27 to 3.87 Å, 4 O at 3.38 Å and 4 Br at 3.53 Å (of which 1 Pr is now 4.57 Å away and 4 Br are now 3.81 to 4.25 Å away), and lies 1.1 Å off the site. At a charge of 0, with one unpaired electron and 83% of the atoms' spin on one O, it has 4 O at 2.54 to 3.27 Å, 5 Pr at 2.59 to 3.39 Å and 2 Br at 3.58 Å, where Br had 6 Pr at 3.27 to 3.87 Å, 4 O at 3.38 Å and 4 Br at 3.53 Å (of which 1 Pr is now 4.25 Å away and 2 Br are now 4.08 Å away), and lies 0.8 Å off the site. At a charge of +1, it has 4 O at 1.51 to 3.36 Å and 3 Pr at 2.42 to 2.67 Å, where Br had 6 Pr at 3.27 to 3.87 Å, 4 O at 3.38 Å and 4 Br at 3.53 Å (of which 3 Pr are now 3.81 to 4.98 Å away and 4 Br are now 3.88 to 4.81 Å away), and lies 1.7 Å off the site.", "At a charge of 0 the defect can capture an electron from the conduction-band bottom, which frees 3.44 eV. The atoms then move, and give 1.23 eV to phonons, so the emission peaks at 2.21 eV. Of that relaxation, 0.35 eV is the correction for the cell's size, mostly for the ions' polarisation beyond it. The motion and its forces are only those within the cell. By the forces that set off that motion, the phonons' mean energy is 37 meV. That makes the band 0.50 eV wide at half its height in the cold, and 0.64 eV at 300 K. The classical barrier to capture and the Huang–Rhys factor are too sensitive to the small forces that were left on the initial structure to be given. Any error in HSE06's gap passes into these energies. Stiff modes rule the phonons' mean energy, so a Huang–Rhys factor made from it would be a lower bound. In our tests in GaN, this method's emission peaks were 0.15 to 0.9 eV too low.", "Br₂ and O₂ are taken as no richer than at 1000 K and 1 bar, and all else is at 0 K. With the Fermi level less than 1.57 eV below the conduction-band bottom its energy is below zero, so it would form until it had pushed the Fermi level back.", "Only the nearest neighbours are listed, so longer bonds may be left out. HSE06 often makes so wide a gap too narrow, by a few tenths of an eV or, in the widest, by over 2 eV, so levels may lie further from one edge or both than is given, and one just inside the true gap may be missed. The edges' error also passes into the formation energies of charged states, and of those with a shallow or localised carrier.", "With two or more holes, this defect may have a lower structure than the search found, since the atoms around it can then bond or move in more ways than were tried. So the values that this is likeliest to change aren't given, and the others are for the structures that were found."]}, "run_times": {"this_property": ["Our DFT code, r²SCAN single point, 2 runs (6 atoms): 6 s (64 k-points) and 9 s (294 k-points) on 4 vCPUs (AMD EPYC).", "Our DFT code, r²SCAN single point with band energies, 3 runs (6 atoms): from 5 s (144 k-points, bands at 4 k-points) to 8 s (64 k-points, bands at 66 k-points) on 4 vCPUs (AMD EPYC), summing to 20 s.", "Our DFT code, HSE06 single point with band energies (6 atoms, 75 k-points, bands at 3 k-points): 34 s on 16 vCPUs (AMD EPYC).", "Our DFT code, r²SCAN DFPT Γ-point phonons, permittivity and Born charges with their ground state (6 atoms, 64 k-points, 64-point k-mesh for the field's response in a reduced basis, 288-point k-mesh for the sum of the electric susceptibility): 91 s on 4 vCPUs (AMD EPYC).", "pydefect, finite-size charge corrections, 11 runs: 2 to 4 s each on 4 vCPUs (AMD EPYC), summing to 31 s.", "Our DFT code, r²SCAN+rVV10 single point, 4 runs (48 atoms, 1 k-point): from 17 s (charged cell) to 36 s (spin-polarised) on 16 vCPUs (Intel Xeon), summing to 1.7 min.", "Our DFT code, r²SCAN+rVV10 single point with band energies (6 atoms, 144 k-points, bands at 4 k-points): 15 s on 16 vCPUs (Intel Xeon).", "Its runs, timed or not, include those on the perfect crystal, and any on an element, but not those behind its hull of competing phases."]}}